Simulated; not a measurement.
{"formula": "Y3AuO", "space_group": "Cmcm", "property": "Bader charges", "method": {"name": "r²SCAN, with Bader's analysis of an all-electron density by linearised augmented plane waves (LAPW), on the structure that was relaxed by PAW", "program": "The DFT code, after a first analysis in the DFT code", "known_error": "LAPW is used since a first analysis by PAW showed a very flat density between the atoms. There a small change of the density can create, remove or multiply the electrons outside the atoms, and the DFT code warns that even a small error or strain can change an atom's charge by over 1 e. We give no figure for LAPW's own error, and these values are for one functional, one volume and one k-mesh, and for its default basis. A larger basis can still change or remove a faint maximum."}, "notes": ["Sites are numbered by element in the order of the structure's list, and are given only where an element's atoms differ by 0.05 e or more.", "A Bader charge is not an oxidation state: in a salt it's usually smaller, and in an alloy it also counts how the atoms share the space.", "Our own script averages the atoms' charges, and gives any maximum of the density on a bond between two like atoms of a non-metal or metalloid to those atoms.", "Electrons between the atoms, as in an electride, count as an atom's unless the density has a maximum there.", "The values leave out spin–orbit coupling."], "structure": {"cell": {"a": 3.653, "b": 12.277, "c": 9.477}, "sites": [["Y", "4c", 0, 0.059, 0.25], ["Y", "8f", 0, 0.3724, 0.0592], ["Au", "4c", 0, 0.7516, 0.25], ["O", "4a", 0, 0, 0]], "relaxed_in": "r²SCAN", "starting_structure": "a calculated one from the Alexandria database"}, "values": {"mean_charges_e": {"Y": 1.43, "Au": -2.56, "O": -1.57}, "charges_of_unlike_sites_e": {"Y1": 1.31, "Y2": 1.5}, "mean_basin_volumes_Å3": {"Y": 17.8, "Au": 37.4, "O": 14.2}, "electrons_outside_the_atoms_per_formula_unit": 0.17}, "ground_state": {"method": "r²SCAN", "program": "dft", "energy_above_hull_meV_per_atom": 58, "magnetic_order": "none"}, "notes_on_the_results": {"notes": ["The density has maxima away from the nuclei, whose 0.17 electrons per formula unit belong to no atom.", "Those maxima are faint: on the way to a nearby nucleus the density falls by at most 0.058%. The charges of a formula unit's atoms add up to the electrons outside the atoms, and so depend on them too.", "No other run in this record confirms LAPW's figures.", "The LAPW run was spin-polarised, and its cell of 10 atoms ended with an absolute magnetisation of 0.21 μB, for the first analysis's 0.16. So small a magnetisation isn't counted as magnetic order. Its warning lost_moment compares with the moments that it began with."]}, "run_times": {"this_property": ["r²SCAN single point with Bader charges (10 atoms, 432 k-points, spin-polarised): 51 s on 16 vCPUs (AMD EPYC).", "r²SCAN all-electron LAPW single point with Bader charges (10 atoms, 432 k-points, spin-polarised): 20 min on 4 vCPUs (Intel Xeon).", "Together these used 95 vCPU-minutes."]}}